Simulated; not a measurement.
{"formula": "CsScCl2F2", "space_group": "P4/mmm", "property": "refractive index and optical absorption", "method": {"name": "r²SCAN+rVV10 by independent particles, moved to HSE06's gap, without excitons, local fields, phonons or spin–orbit coupling", "program": "dft", "known_error": "In our tests on 54 crystals with direct gaps over 1.2 eV, it missed the refractive index measured below the gap by 3% on average, while Abbe numbers were about a quarter too high, and absorption near the edge was often only half the measured."}, "notes": ["The onsets rest on HSE06's gap, which is too narrow in such halides, and leave out excitons, which lower a real edge and so take back part of that error. In our tests on five, that gap lay from 1.5 eV under the measured edge of absorption to 0.3 above it.", "The remaining notes are on the crystal's structure and ground state.", "The gap of a halide in r²SCAN+rVV10 is typically 25 to 35% too narrow, by our tests."], "caution": "Some of these results are doubtful; see the notes after them.", "structure": {"cell": {"a": 4.061, "c": 8.764}, "sites": [["Cs", "1a", 0, 0, 0], ["Sc", "1d", 0.5, 0.5, 0.5], ["Cl", "2h", 0.5, 0.5, 0.2166], ["F", "2e", 0, 0.5, 0.5]], "relaxed_in": "r²SCAN+rVV10", "starting_structure": "a calculated one, made by putting other elements into a structure from the Materials Project or the Crystallography Open Database and relaxing it with the learned potential PET-OMat"}, "values": {"refractive_index_at_long_wavelengths": 1.63, "electronic_permittivity": 2.66, "refractive_index_at_589_nm": 1.65, "refractive_index_at_589_nm_by_polarisation": {"across c": 1.61, "along c": 1.72}, "birefringence_at_long_wavelengths": 0.1, "birefringence_at_589_nm": 0.112, "abbe_number": 48, "onset_of_direct_absorption_at_1_per_μm_eV": 6.23, "onset_above_band_gap_eV": 0.05, "onset_of_direct_absorption_at_10_per_μm_eV": 6.29, "direct_absorption_at_589_nm_per_μm": 0, "efficiency_of_an_ideal_solar_cell_0.5_μm_thick_by_direct_absorption_percent": 0.0}, "ground_state": {"method": "r²SCAN+rVV10", "program": "dft", "energy_above_hull_meV_per_atom": 18, "magnetic_order": "none"}, "notes_on_the_results": {"notes": ["Every transition is moved up by 1.29 eV, which makes the least direct gap 6.18 eV, as in HSE06. That is also its band gap.", "The transition across r²SCAN+rVV10's least direct gap, at Γ, is weak: its Kane energy 2|p|²/m is 0.02 eV, as a mean over polarisations (0.03 across c and 0.00 along c). That is summed over the 2 transitions within about 0.03 eV of the lowest. The first transition at that point whose mean Kane energy is 1 eV or more lies 0.06 eV higher.", "Some polarisation reaches 1 per μm at 6.22 eV, and at 6.43 eV all of them do, a spread of 0.21 eV. By axis, it is first reached at 6.43 eV across c and 6.22 eV along c.", "Up to 13 eV, the mean ε₂, smoothed by 0.1 eV, has peaks of 1.4 at 6.5 eV, 2.3 at 8.4 eV, 2.7 at 9.8 eV and 3.4 at 11.2 eV.", "Spin–orbit coupling, which is left out, narrows the band gap by 0.06 eV, and may move the onsets by as much."]}, "run_times": {"this_property": ["HSE06 single point with band energies (6 atoms, 75 k-points, bands at 5 k-points): 9 s on 16 vCPUs (Intel Xeon).", "r²SCAN+rVV10 single point with independent-particle optics (6 atoms, 128 k-points, 57 bands, k·p interpolation between the k-points): 61 s on 4 vCPUs (Intel Xeon).", "r²SCAN+rVV10 single point with independent-particle optics (6 atoms, 128 k-points, 1 k-point for the optics, 21 empty bands): 26 s on 4 vCPUs (Intel Xeon).", "Together these used 8.2 vCPU-minutes."]}}